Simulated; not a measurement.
{"formula": "PdPaBr6", "space_group": "C2/m", "property": "orbital make-up of the electronic states", "method": {"name": "r²SCAN+rVV10, with Löwdin's projections of the states", "program": "our DFT code", "known_error": "In our tests on 61 crystals, our DFT code and VASP agreed within 0.05 eV on a centre and 1 point on a share nine times in ten, but another choice of orbitals often changes a share by 10 to 60% of itself, and typically moves a centre by 0.1 eV, or by 0.3 for an early metal's d and 0.7 for a metal's p."}, "notes": ["Our DFT code projects the states on free atoms' orbitals, made orthogonal by Löwdin's method, and our own script averages over energy, so counts and shares are approximate.", "A shell's centre is the mean energy of the middle 80% of its filled states, over all its element's atoms, and its marks are the means around their 10% and 90% points. Its count includes its share of the bonds, so a formally empty shell has one too.", "Energies are from the valence-band top, and states are counted down to −12 eV, or −17 for Pa 6d and Br 4p. A shell may have gaps between its marks, so its centre is a mean and needn't be a level. Weight in a distant band can pull a mark far out, and the centre too.", "In reality the 5f states of Pa are much changed by spin–orbit coupling and by correlation, which are left out, so their figures are only a rough guide.", "The shares of the highest filled and the lowest empty state are means over any states that are degenerate with them. Those within 0.3 eV can differ, since a flatter band nearby can outweigh that state.", "The rest of the states lies in shells that aren't named, such as most elements' outer s, or in no orbital, as between the atoms. Most metals' empty p shells aren't projected on, so their neighbours' counts and shares take in part of that weight.", "The d shell of Pa is wide enough to take in part of the neighbours' states, so its weight in the filled states can be too high.", "These states are calculated without spin–orbit coupling, which would split Br 4p.", "The remaining notes are on the crystal's structure and ground state.", "Few compounds of Pa have been made, so a missing competing phase is likelier than usual.", "Without a U, the gap in r²SCAN+rVV10 of a compound with moments on an open d shell can be several times too narrow.", "r²SCAN+rVV10 can choose the wrong magnetic order, or give one to a crystal that really has none."], "caution": "The crystal's structure or ground state is in some doubt; see the notes after the results.", "values": {"filled_shells": {"Pd 4d": {"electrons_per_atom": 9.1, "centre_eV": -1.51, "lower_mark_eV": -4.0, "upper_mark_eV": -0.3}, "Pa 6d": {"electrons_per_atom": 2.6, "centre_eV": null, "lower_mark_eV": null, "upper_mark_eV": -2.4}, "Pa 5f": {"electrons_per_atom": 1.7, "centre_eV": -2.08, "lower_mark_eV": -3.3, "upper_mark_eV": -0.3}, "Br 4p": {"electrons_per_atom": 5.1, "centre_eV": -2.94, "lower_mark_eV": -4.4, "upper_mark_eV": -1.5}}, "shares_within_0.3_eV_of_the_valence_band_top_percent": {"Pd 4d": 56, "Br 4p": 29, "Pa 5f": 10, "Pa 6d": 1, "the rest": 4}, "shares_within_0.3_eV_of_the_conduction_band_bottom_percent": {"Pa 5f": 78, "Pd 4d": 13, "Br 4p": 8, "the rest": 1}, "shares_of_the_highest_filled_state_percent": {"Br 4p": 47, "Pd 4d": 39, "Pa 5f": 11, "the rest": 2}, "shares_of_the_lowest_empty_state_percent": {"Pa 5f": 47, "Pd 4d": 33, "Br 4p": 18, "the rest": 1}}, "structure": {"cell": {"a": 6.894, "b": 11.561, "c": 7.329, "beta": 121.89}, "sites": [["Pd", "2a", 0, 0, 0], ["Pa", "2c", 0, 0, 0.5], ["Br", "4i", 0.4566, 0, 0.7287], ["Br", "8j", -0.0019, 0.1684, 0.7621]], "relaxed_in": "r²SCAN+rVV10", "starting_structure": "a calculated one from the Alexandria database"}, "ground_state": {"method": "r²SCAN+rVV10", "program": "our DFT code", "energy_above_hull_meV_per_atom": 27, "magnetic_order": "antiferromagnetic"}, "notes_on_the_results": {"notes": ["Part of Pa 6d lies far down, among the s bands, which pull its lower mark down to −15.2 eV, and can pull its centre too, which comes out at −5.34 eV, so neither is given as a value.", "The remaining notes are on the crystal's structure and ground state.", "The crystal's relaxation moved far from the starting structure."]}, "run_times": {"this_property": ["Our DFT code, r²SCAN+rVV10 single point with density of states (16 atoms, 75 k-points, 500-point k-mesh for the density of states, spin-polarised): 61 s on 16 vCPUs (Intel Xeon)."]}}